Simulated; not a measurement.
{"formula": "In2Cr3F8", "space_group": "P-1", "property": "phonon spectrum", "method": {"name": "harmonic phonons by finite displacements in r²SCAN+U+rVV10", "program": "The DFT code for the forces and phonopy 4.13 for the interpolation, with our own scripts for the force constants and sums", "known_error": "In our tests of r²SCAN on magnetic insulators, mostly with a U, the highest optical frequency at Γ, without any longitudinal shift, was typically 1% from the measured one and at worst 35% (17 crystals), and the entropy, which lacks the spins' part, up to 22% too low (4)."}, "notes": ["The force constants are from frozen waves at 8 distinct wavevectors, on a superlattice that is at least 10 Å across.", "The LO–TO splitting is from Born charges and ε∞ found by perturbation theory with PBEsol+U, on the crystal as relaxed in PBEsol+U, with a U of 2.8 eV on Cr, so the longitudinal modes and the highest frequency are less sure than the rest.", "The optical frequencies at Γ are without the shift of the longitudinal modes.", "The sums over the modes are given whether or not the crystal survives to each temperature, and leave out anharmonicity, thermal expansion and the spins' part.", "An instability between the calculated wavevectors could be missed, as could a weak one to a uniform strain.", "The Debye temperature is that of a Debye spectrum with the same mean frequency, and can lie far from the usual one, which rests on the sound waves.", "Wavevectors q are in the reciprocal axes of the conventional cell.", "The remaining notes are on the crystal's structure and ground state.", "In our tests on five chlorides and bromides, the gap in r²SCAN with a U was up to 1.5 eV too narrow. We have tested no fluoride, whose gap may be several eV too narrow.", "r²SCAN+U+rVV10 can choose the wrong magnetic order, or give one to a crystal that really has none."], "caution": "Some of these results are doubtful; see the notes after them.", "values": {"has_imaginary_modes": null, "highest_frequency_cm-1": 573, "optical_frequencies_at_gamma_cm-1": [44, 62, 70, 75, 85, 92, 102, 118, 123, 137, 139, 156, 170, 175, 178, 182, 196, 217, 218, 226, 236, 239, 259, 267, 308, 371, 375, 416, 416, 426, 440, 452, 470, 473, 513, 531], "highest_longitudinal_frequency_at_gamma_cm-1": 573, "frequencies_at_zone_boundary_cm-1": {"q = (0, 0, 1/2)": [16, 33, 37, 44, 55, 65, 81, 87, 93, 102, 119, 130, 136, 143, 154, 171, 176, 180, 182, 195, 220, 224, 227, 238, 244, 265, 274, 305, 369, 371, 416, 418, 428, 441, 451, 469, 488, 535, 570], "q = (1/2, 1/2, 1/2)": [29, 44, 48, 57, 67, 72, 78, 92, 103, 107, 113, 117, 120, 143, 145, 151, 158, 187, 187, 211, 216, 220, 229, 229, 252, 259, 270, 311, 373, 379, 415, 416, 423, 458, 461, 484, 485, 516, 517], "q = (1/2, 0, 0)": [30, 40, 46, 54, 65, 71, 75, 78, 89, 109, 110, 115, 129, 143, 146, 162, 169, 183, 198, 200, 212, 222, 223, 235, 250, 255, 272, 314, 366, 379, 412, 421, 432, 432, 461, 479, 490, 543, 547], "q = (0, 1/2, 1/2)": [30, 35, 45, 51, 63, 70, 74, 91, 103, 103, 115, 125, 128, 128, 147, 165, 175, 177, 190, 207, 217, 219, 230, 236, 255, 259, 270, 309, 369, 375, 408, 424, 428, 451, 454, 466, 481, 520, 531], "q = (0, 1/2, 0)": [32, 39, 47, 51, 64, 66, 77, 95, 100, 101, 113, 120, 128, 135, 149, 165, 171, 177, 190, 208, 216, 216, 228, 234, 261, 264, 271, 307, 371, 372, 408, 423, 428, 452, 457, 472, 482, 519, 519], "q = (1/2, 0, 1/2)": [37, 38, 50, 54, 65, 68, 72, 77, 87, 104, 111, 118, 132, 145, 149, 162, 170, 188, 196, 200, 211, 224, 227, 230, 249, 249, 270, 309, 365, 389, 409, 431, 438, 442, 463, 481, 483, 513, 543], "q = (1/2, 1/2, 0)": [37, 49, 49, 52, 63, 68, 78, 97, 101, 105, 114, 115, 120, 139, 149, 154, 155, 188, 189, 210, 214, 224, 228, 233, 257, 265, 268, 307, 367, 381, 414, 416, 424, 457, 461, 477, 483, 520, 523]}, "dispersion_cm-1": {"(ζ, 0, 0)": {"ζ = 0": [0, 0, 0, 44, 63, 70, 78, 85, 92, 102, 118, 124, 137, 141, 156, 171, 175, 179, 182, 196, 218, 222, 228, 239, 242, 259, 267, 308, 371, 375, 416, 417, 430, 440, 466, 470, 499, 531, 563], "ζ = 1/4*": [15, 22, 44, 57, 61, 73, 75, 79, 91, 104, 112, 119, 131, 141, 150, 161, 168, 192, 196, 201, 218, 223, 228, 230, 240, 263, 266, 310, 370, 377, 413, 420, 429, 438, 464, 475, 493, 534, 558], "ζ = 1/2": [30, 40, 46, 54, 65, 71, 75, 78, 89, 109, 110, 115, 129, 143, 146, 162, 169, 183, 198, 200, 212, 222, 223, 235, 250, 255, 272, 314, 366, 379, 412, 421, 432, 432, 461, 479, 490, 543, 547]}, "(0, ζ, 0)": {"ζ = 0": [0, 0, 0, 44, 68, 70, 75, 85, 98, 102, 118, 124, 137, 139, 156, 171, 176, 182, 183, 196, 218, 220, 234, 239, 259, 264, 286, 308, 371, 376, 416, 417, 436, 440, 460, 470, 481, 513, 531], "ζ = 1/4*": [20, 24, 36, 52, 59, 71, 76, 84, 99, 108, 113, 125, 132, 135, 152, 160, 174, 183, 191, 200, 212, 224, 228, 239, 258, 267, 278, 307, 370, 375, 411, 419, 433, 447, 459, 473, 479, 514, 528], "ζ = 1/2": [32, 39, 47, 51, 64, 66, 77, 95, 100, 101, 113, 120, 128, 135, 149, 165, 171, 177, 190, 208, 216, 216, 228, 234, 261, 264, 271, 307, 371, 372, 408, 423, 428, 452, 457, 472, 482, 519, 519]}, "(0, 0, ζ)": {"ζ = 0": [0, 0, 0, 44, 62, 70, 77, 85, 95, 102, 118, 132, 137, 147, 156, 171, 176, 179, 182, 196, 218, 220, 227, 239, 243, 259, 277, 308, 371, 375, 416, 417, 427, 440, 452, 470, 486, 531, 560], "ζ = 1/4*": [11, 19, 25, 48, 55, 69, 79, 87, 94, 102, 119, 131, 136, 145, 155, 171, 176, 179, 182, 195, 219, 221, 227, 239, 243, 262, 275, 307, 369, 373, 415, 418, 427, 441, 452, 470, 487, 533, 565], "ζ = 1/2": [16, 33, 37, 44, 55, 65, 81, 87, 93, 102, 119, 130, 136, 143, 154, 171, 176, 180, 182, 195, 220, 224, 227, 238, 244, 265, 274, 305, 369, 371, 416, 418, 428, 441, 451, 469, 488, 535, 570]}}, "density_of_states": {"bin_width_cm-1": 40, "percent_of_modes": [5, 13, 11, 11, 9, 12, 8, 3, 0, 5, 8, 7, 4, 4, 0]}, "mean_frequency_cm-1": 234, "mean_frequency_by_element_cm-1": {"In": 77, "Cr": 243, "F": 270}, "debye_temperature_of_the_mean_frequency_K": 449, "widest_gap_cm-1": 51, "branch_groups": [{"branches": 27, "range_cm-1": [0, 299], "kinetic_energy_percent": {"F": 54, "Cr": 24, "In": 22}}, {"branches": 1, "range_cm-1": [305, 314], "kinetic_energy_percent": {"F": 97}}, {"branches": 2, "range_cm-1": [365, 389], "kinetic_energy_percent": {"F": 92}}, {"branches": 9, "range_cm-1": [407, 573], "kinetic_energy_percent": {"F": 73, "Cr": 27}}], "zero_point_energy_meV_per_atom": 43.6, "vibrational_free_energy_meV_per_atom": {"50 K": 43, "100 K": 39, "200 K": 21, "298 K": -6, "600 K": -129, "1000 K": -349}, "vibrational_entropy_J_per_K_mol_atoms": {"50 K": 4.5, "100 K": 11.1, "200 K": 22.2, "298 K": 30.4, "600 K": 46.5, "1000 K": 59.0}, "isochoric_heat_capacity_J_per_K_mol_atoms": {"50 K": 6.6, "100 K": 12.6, "200 K": 19.1, "298 K": 21.8, "600 K": 24.1, "1000 K": 24.6}, "isochoric_specific_heat_at_298_K_J_per_g_K": 0.527, "mean_on_site_force_constant_N_per_m": {"In": 60, "Cr": 257, "F": 104}, "rms_displacement_along_one_axis_at_298_K_Å": null, "rms_displacement_along_one_axis_at_0_K_Å": null, "rms_displacement_by_axis_at_298_K_Å": null}, "structure": {"cell": {"a": 5.44, "b": 5.856, "c": 7.681, "alpha": 66.29, "beta": 84.86, "gamma": 77.6}, "sites": [["In", "2i", 0.0996, 0.678, 0.5995], ["Cr", "1a", 0, 0, 0], ["Cr", "2i", 0.4672, 0.2513, 0.0614], ["F", "2i", 0.203, 0.8902, 0.8048], ["F", "2i", 0.1727, 0.3642, 0.9003], ["F", "2i", 0.3339, 0.8628, 0.1306], ["F", "2i", 0.2896, 0.3027, 0.2722]], "relaxed_in": "r²SCAN+U+rVV10 (U = 1 eV on Cr)", "starting_structure": "a calculated one from the Alexandria database"}, "ground_state": {"method": "r²SCAN+U+rVV10", "program": "dft", "energy_above_hull_meV_per_atom": 148, "magnetic_order": "antiferromagnetic"}, "notes_on_the_results": {"notes": ["No mode is imaginary at the wavevectors that were calculated. Between them the interpolation dips to 14i cm⁻¹ in a few modes, which is probably its own error. Calculated directly at q = (1/5, 1/5, 1/5), where it gave 12i, the lowest mode is 18 cm⁻¹.", "The zone's boundary is listed only where a wave doubles the cell. The softest mode there has 48% of its kinetic energy on In, 26% on Cr and 26% on F, and moves the atoms mostly along a.", "The displacements are unsettled and may be far off, and the sums at 50 to 200 K are less sure than the rest, since they rest on the longest waves, which the interpolation makes too soft.", "A mode at Γ or on the zone's boundary is too soft, beside the calculation's noise, to be sure of its frequency or that it's real.", "The forces are those of its calculated antiferromagnetic order at 0 K.", "The dispersion's lines are in the reciprocal axes of the conventional cell, and run from Γ up to the wave that doubles the primitive cell. A point with * is interpolated, which is least sure for the lowest branches, and can make a real mode imaginary. At ζ = 0 the longitudinal modes have their shift for that direction. Here the interpolation may well make the lowest modes too soft.", "The remaining notes are on the crystal's structure and ground state.", "The crystal's relaxation moved far from the starting structure.", "The lowest calculated mixture of competing phases rests on the fitted energy of Cr, with which that metal's compounds are usually off by 0.1 eV for each of its atoms, and seldom by over 0.3. Alloys and other metal-rich compounds of Cr are left out in r²SCAN+U+rVV10, and one of them might lower the mixture."]}, "run_times": {"this_property": ["r²SCAN+U+rVV10 single point, 211 runs (spin-polarised): from 30 s (26 atoms, 60 k-points) to 6.7 min (130 atoms, 12 k-points) on 16 vCPUs, summing to 7.8 h.", "PBEsol+U single point, 2 runs (26 atoms, 24 k-points, spin-polarised): 12 to 13 s each on 16 vCPUs (AMD EPYC).", "PBEsol+U search for the lowest filling of the orbitals (26 atoms, 8 k-points, spin-polarised, light settings): 15 s on 4 vCPUs (AMD EPYC).", "PBEsol+U relaxation, 3 runs (26 atoms, spin-polarised): from 13 s (24 k-points, 2 steps) to 32 s (96 k-points, 2 steps) on 16 vCPUs (AMD EPYC), summing to 74 s.", "PBEsol+U single point with band energies, 2 runs (26 atoms, 96 k-points, spin-polarised): 46 s (bands at 46 k-points) and 53 s (bands at 91 k-points) on 16 vCPUs (AMD EPYC).", "PBEsol+U DFPT permittivity and Born charges with their ground state (26 atoms, 36 k-points, further k-points of its own for the field's response, spin-polarised): 3.8 min on 16 vCPUs (AMD EPYC).", "phonopy, phonon spectrum and thermal properties from given force constants (13 atoms): 6 s on 4 vCPUs (AMD EPYC).", "phonopy, phonon density of states from given force constants (13 atoms): 3 s on 4 vCPUs (AMD EPYC).", "phonopy, phonon dispersion from given force constants (13 atoms): 1 s on 4 vCPUs (AMD EPYC).", "Together these used 126 vCPU-hours."]}}